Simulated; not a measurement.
{"formula": "NiPd5Ga2", "space_group": "Pbam", "property": "plasma frequency and Fermi velocity", "method": {"name": "r²SCAN", "program": "The DFT code and BoltzTraP2 26.3.1", "known_error": "In our tests on 28 metals, its plasma frequencies missed the measured ones by 13% in the median and were mostly too high, most of all in the magnets Fe and FeSn, at 1.7 and 2.6 times the measured."}, "notes": ["BoltzTraP2 interpolated the bands from 414 irreducible k-points. The sums over the Fermi surface are at 300 K, without spin–orbit coupling. The plasma frequency is Drude's, unscreened. All electrons are taken to have one mean free path λ, which isn't calculated. Correlations that make electrons heavier are left out.", "These are the figures of the magnetic order that is given, and can change much with that order.", "The remaining notes are on the crystal's structure and ground state.", "r²SCAN can give a metal moments that are too large, or that the real one lacks, and can choose the wrong order."], "values": {"plasma_frequency_eV": 3.45, "rms_fermi_velocity_1e5_m_per_s": 3.73, "resistivity_times_mean_free_path_1e-16_ohm_m2": 18.5, "lowest_plasma_frequency_eV": 3.28, "highest_plasma_frequency_eV": 3.7, "resistivity_times_mean_free_path_along_best_axis_1e-16_ohm_m2": 17.9, "resistivity_times_mean_free_path_along_worst_axis_1e-16_ohm_m2": 19.3, "spin_polarisation_of_current_percent": 38}, "structure": {"cell": {"a": 5.378, "b": 10.593, "c": 3.982}, "sites": [["Ni", "2a", 0, 0, 0], ["Pd", "2c", 0, 0.5, 0], ["Pd", "4g", 0.0821, 0.2349, 0], ["Pd", "4h", 0.2024, 0.8875, 0.5], ["Ga", "4h", 0.193, 0.6319, 0.5]], "relaxed_in": "r²SCAN", "starting_structure": "a calculated one from the Alexandria database"}, "ground_state": {"method": "r²SCAN", "program": "dft", "energy_above_hull_meV_per_atom": 66, "magnetic_order": "ferromagnetic"}, "notes_on_the_results": {"notes": ["The plasma frequency is 3.70 eV along b, 3.35 along c and 3.28 along a, with a root mean square of 3.45.", "The resistivity times λ is 17.9 × 10⁻¹⁶ Ω m² along c, 18.3 along b and 19.3 along a, with a harmonic mean of 18.5.", "The mean plasma frequency is 2.87 eV for the majority spin and 1.92 eV for the minority spin, which add in squares. In these sums the two spins have 0.12 and 0.34 states per eV and atom, with root-mean-square velocities of 6.02 and 2.42 × 10⁵ m/s. With one relaxation time, the current's spin polarisation is 38%, in favour of the majority spin."]}, "run_times": {"this_property": ["r²SCAN single point with band energies, 6 runs (16 atoms, 400 k-points, spin-polarised): from 59 s (bands at 70 k-points) to 2.1 min (bands at 320 k-points) on 16 vCPUs (Intel Xeon), summing to 9.0 min.", "BoltzTraP2, band interpolation and Boltzmann transport, 3 runs (16 atoms): from 6 s (18 bands, 70 irreducible k-points) to 8 s (18 bands, 414 irreducible k-points) on 4 vCPUs (AMD EPYC), summing to 21 s.", "Together these used 2.4 vCPU-hours."]}}